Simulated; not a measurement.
{"formula": "Li2CrTc3O8", "space_group": "R3m", "property": "band gap", "method": {"name": "HSE06, without phonons or spin–orbit coupling", "program": "dft", "known_error": "In our tests on 44 magnetic insulators of 3d metals, HSE06 missed the measured gap, mostly an edge of absorption, by 0.7 eV on average, and was usually too wide."}, "notes": ["The least direct gap is taken within one spin.", "An atomic sphere holds only a third to three quarters of a 4d or 5d ion's spin.", "Coordinates of k are in the reciprocal axes of the conventional cell.", "The remaining notes are on the crystal's structure and ground state.", "r²SCAN+U can choose the wrong magnetic order, or give one to a crystal that really has none."], "caution": "Some of these results are doubtful; see the notes after them.", "structure": {"cell": {"a": 5.671, "c": 15.478}, "sites": [["Li", "3a", 0, 0, 0], ["Li", "3a", 0, 0, 0.2522], ["Cr", "3a", 0, 0, 0.6112], ["Tc", "9b", 0.1865, 0.8135, 0.4545], ["O", "3a", 0, 0, 0.3908], ["O", "3a", 0, 0, 0.8772], ["O", "9b", 0.1513, 0.8487, 0.6978], ["O", "9b", 0.178, 0.822, 0.1964]], "relaxed_in": "r²SCAN+U (U = 1 eV on Cr)", "starting_structure": "a guess, made by putting other elements into another crystal's structure, and relaxing or resizing it with learned potentials"}, "values": {"band_gap_eV": 0.67, "gap_type": "indirect", "valence_top_at": "zone-boundary point k = (0, 0, 1.5)", "conduction_bottom_at": "zone-boundary point k = (0.5, 0, 0.5)", "least_direct_gap_eV": 0.95, "least_direct_gap_at": "zone-boundary point k = (0, 0, 1.5)", "sizes_of_the_largest_moments_within_atomic_spheres_μB": {"Cr": 2.48, "Tc": 0.45}}, "ground_state": {"method": "r²SCAN+U", "program": "dft", "energy_above_hull_meV_per_atom": 0, "band_gap_eV": 0.13, "magnetic_order": "ferromagnetic"}, "notes_on_the_results": {"notes": ["Those differ slightly, which adds to the error of any difference between the runs, and can by itself fail a check.", "Both edges belong to the minority spin.", "HSE06 can hold up moments and open a false gap in a compound of a 4d or 5d metal that is really a metal, as many ruthenates and molybdates are.", "The remaining notes are on the crystal's structure and ground state.", "The crystal's relaxation began in space group Cm with 14 atoms in the primitive cell, and ended within 0.03 Å of the higher symmetry of space group R3m."]}, "run_times": {"this_property": ["HSE06 single point, 2 runs (14 atoms, 4×4×4 k-mesh, spin-polarised): 20 to 54 s each on 16 vCPUs (AMD EPYC).", "PBEsol+U single point (14 atoms, 16 k-points, spin-polarised): 5 s on 4 vCPUs (Intel Xeon).", "PBEsol+U search for the lowest filling of the orbitals (14 atoms, 16 k-points, spin-polarised, light settings): 2.8 min on 4 vCPUs (Intel Xeon).", "PBEsol+U single point (14 atoms, 16 k-points, spin-polarised): 13 s on 4 vCPUs (Intel Xeon).", "HSE06 single point with band energies (14 atoms, 4×4×4 k-mesh, bands at 3 k-points, spin-polarised): 38 s on 16 vCPUs (AMD EPYC).", "Together these used 42 vCPU-minutes."]}}